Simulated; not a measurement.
{"formula": "Ni31Si12", "space_group": "P321", "property": "the elastic constants, and the bulk, shear and Young's moduli", "method": {"name": "small strains, starting from the crystal as relaxed in BEEF-vdW", "program": "VASP 6.6.1", "run_in": "BEEF-vdW", "as_run": ["VASP strained the relaxed crystal, in BEEF-vdW."], "in_general": "The cell is strained slightly along each independent direction, its atoms are relaxed, and the elastic constants are read from the stresses, in the ground state's own method and magnetic order. The moduli are Hill's means for a dense polycrystal at 0 K. They say how a perfect crystal gives at first, and nothing of when it yields or breaks. Our DFT code, VASP or ABINIT gives the forces and stresses, and our own scripts fit the constants to them. Outside our DFT code they also relax the atoms, and they correct VASP's stress for its cutoff."}, "notes": ["VASP strained the relaxed crystal, in BEEF-vdW."], "structure": {"cell": {"a": 6.697, "c": 12.346}, "sites": [["Ni", "1a", 0, 0, 0], ["Ni", "2c", 0, 0, 0.4031], ["Ni", "2d", "1/3", "2/3", 0.0659], ["Ni", "2d", "1/3", "2/3", 0.5732], ["Ni", "6g", 0.0349, 0.3575, 0.1947], ["Ni", "6g", 0.0378, 0.7024, 0.6978], ["Ni", "6g", 0.0626, 0.6921, 0.9037], ["Ni", "6g", 0.0806, 0.4136, 0.4048], ["Si", "2c", 0, 0, 0.2075], ["Si", "2d", "1/3", "2/3", 0.2734], ["Si", "2d", "1/3", "2/3", 0.7759], ["Si", "3e", 0.3509, 0, 0], ["Si", "3f", 0.6815, 0, 0.5]], "relaxed_in": "BEEF-vdW", "starting_structure": "a measured one from the Crystallography Open Database"}, "values": {"bulk_modulus_in_GPa": null, "shear_modulus_in_GPa": null, "Young's_modulus_in_GPa": null}, "notes_on_the_results": {"notes": ["Stiffness: no result. A strained cell's calculation didn't finish."]}, "run_times": {"this_calculation": ["The learned potential PET-OMat, finite-difference Hessian to precondition DFT's relaxation, 2 runs (43 atoms): 27 s each on 4 vCPUs (AMD EPYC).", "VASP, BEEF-vdW relaxation in a fixed cell for the elastic constants (43 atoms, 405 k-points, 3 steps): 6.7 h on 32 vCPUs (AMD EPYC).", "VASP, BEEF-vdW relaxation in a fixed cell for the elastic constants, unfinished (43 atoms, 405 k-points): 16 h on 32 vCPUs (AMD EPYC).", "Together these used 716 vCPU-hours."]}}